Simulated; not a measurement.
{"formula": "GdHICl", "space_group": "P-3m1", "property": "refractive index and optical absorption", "method": {"name": "r²SCAN+rVV10 by independent particles, moved to HSE06's gap, without excitons, local fields, phonons or spin–orbit coupling", "program": "dft", "known_error": "We have no test on magnets, and in our tests on 54 other crystals with direct gaps over 1.2 eV, it missed the refractive index measured below the gap by 3% on average."}, "notes": ["In a magnet one shift for all transitions is crude, and those within an ion's own shell, which colour many such crystals, are missing. Local fields would lower the index and the absorption most for light polarised perpendicular to its layers. In our tests on four layered semiconductors, that index less the one within the layers was 0.2 to 0.6 too high, so a large birefringence may be half the real one, and a small one many times too small or of the wrong sign. If p, d or f levels of I form a band edge, spin–orbit coupling mixes them, which can brighten a weak or forbidden transition, though not one that parity forbids. r²SCAN+rVV10 misplaces the f levels of Gd, so the transitions from or to them are unreliable.", "Spin–orbit coupling, which is left out, narrows the band gap by an estimated 0.45 eV, and may move the onsets by as much.", "The onsets rest on HSE06's gap, which is too narrow in such halides, and leave out excitons, which lower a real edge and so take back part of that error. In our tests on five, that gap lay from 1.5 eV under the measured edge of absorption to 0.3 above it.", "The remaining notes are on the crystal's structure and ground state.", "The gap of a halide in r²SCAN+rVV10 is typically 25 to 35% too narrow, by our tests.", "With spin–orbit coupling a gap in r²SCAN+rVV10 is usually too narrow, so it needn't be nearer the real one than the gap without.", "r²SCAN+rVV10 can choose the wrong magnetic order, or give one to a crystal that really has none."], "caution": "The crystal's structure or ground state is in some doubt; see the notes after the results.", "structure": {"cell": {"a": 3.912, "c": 14.139}, "sites": [["Gd", "2c", 0, 0, 0.2217], ["H", "2d", "1/3", "2/3", 0.2257], ["I", "2d", "1/3", "2/3", 0.6245], ["Cl", "2d", "1/3", "2/3", 0.8977]], "relaxed_in": "r²SCAN+rVV10", "starting_structure": "a calculated one from the Open Quantum Materials Database"}, "values": {"refractive_index_at_long_wavelengths": 2.1, "electronic_permittivity": 4.43, "refractive_index_at_589_nm": 2.16, "refractive_index_at_589_nm_by_polarisation": {"across c": 2.19, "along c": 2.12}, "birefringence_at_long_wavelengths": 0.058, "birefringence_at_589_nm": 0.067, "abbe_number": 26, "onset_of_direct_absorption_at_1_per_μm_eV": 4.33, "onset_above_band_gap_eV": 0.04, "onset_of_direct_absorption_at_10_per_μm_eV": 4.93, "direct_absorption_at_589_nm_per_μm": 0, "efficiency_of_an_ideal_solar_cell_0.5_μm_thick_by_direct_absorption_percent": 0.0}, "ground_state": {"method": "r²SCAN+rVV10", "program": "dft", "energy_above_hull_meV_per_atom": 11, "magnetic_order": "antiferromagnetic"}, "notes_on_the_results": {"notes": ["Every transition is moved up by 1.35 eV, which makes the least direct gap 4.31 eV, as in HSE06. The band gap in HSE06 is 4.29 eV, and without phonons nothing is absorbed between the two.", "The transition across r²SCAN+rVV10's least direct gap is weak: its Kane energy 2|p|²/m is 0.09 eV, as a mean over polarisations (0.06 across c and 0.14 along c). That is summed over the 5 transitions within about 0.03 eV of the lowest. The first transition at that point whose mean Kane energy is 1 eV or more lies 1.08 eV higher.", "The polarisations' onsets lie close together: their spread, from where one reaches 1 per μm to where all do, is 0.02 eV.", "Up to 11 eV, the mean ε₂, smoothed by 0.1 eV, has peaks of 7.2 at 7.3 eV, 6.6 at 8.1 eV and 5.4 at 10.2 eV.", "The remaining notes are on the crystal's structure and ground state.", "The ground state's band edges weren't searched for again with spin–orbit coupling, so its gap with that may be too wide."]}, "run_times": {"this_property": ["HSE06 single point with band energies (32 atoms, 12 k-points, bands at 8 k-points, spin-polarised): 3.2 min on 32 vCPUs (Intel Xeon).", "r²SCAN+rVV10 single point with independent-particle optics (32 atoms, 72 k-points, 406 bands, k·p interpolation between the k-points, spin-polarised): 7.0 min on 16 vCPUs (Intel Xeon).", "r²SCAN+rVV10 single point with independent-particle optics (32 atoms, 72 k-points, 1 k-point for the optics, 158 empty bands, spin-polarised): 4.5 min on 16 vCPUs (Intel Xeon).", "Together these used 4.8 vCPU-hours."]}}